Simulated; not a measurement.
{"reaction": "HfF(OMe)3 → Hf(OMe)3 + F", "what": "Loss of F from fluorotrimethoxohafnium as a radical, in the gas", "ligands": {"OMe": "methoxo"}, "about": "Each species is calculated as one uncharged molecule in vacuum, in its lowest form found, whatever its form in a real solid, liquid or vapour. Molecules are chosen to fill series, and some have never been made.", "series": ["Loss of F from MF(OMe)3 as a radical, in the gas", "Loss of X from Hf(OMe)3X as a radical, in the gas", "Loss of F from HfFZ3 as a radical, in the gas"], "method": {"program": "The DFT code, in Gaussian basis sets, with all electrons and scalar relativity (X2C).", "structures": "Shapes, conformers and spins were searched with the learned potential OrbMol-v2. The lowest few of each spin were then relaxed in PBE0-D3(BJ), which also gave the harmonic vibrations. That used x2c-TZVPPall on C and H, and the energies' basis on other atoms.", "energies": "Single points on those structures, each with a search for lower electronic states, in x2c-TZVPPall (quadruple zeta from K on) with added diffuse functions, and with no counterpoise correction. Open shells are unrestricted, and so is a singlet where that lowers it. Each species has the spin that is lowest in ωB97M-V, which is the main method. ωB97M(2) is a double hybrid. Its second-order term can fail badly for a partly filled d shell, above all in the first row.", "CCSD(T)": "On restricted Hartree–Fock orbitals, in x2c-TZVPPall, plus MP2's change on going to x2c-QZVPPall with added diffuse functions. Hf to Hg instead have cc-pwCVTZ-PP and cc-pwCVQZ-PP, with core potentials. The valence is correlated, with any shells just under it, and the rest is frozen. It isn't extrapolated to a complete basis.", "thermal_terms": "An ideal gas at 1 bar, of rigid rotors with PBE0-D3(BJ)'s unscaled harmonic vibrations. The entropy of modes under about 100 cm⁻¹ is damped by Grimme's formula. Only one conformer counts, so entropies and free energies of floppy molecules are rough. All the methods share these terms, and the spin–orbit shift.", "charges_and_bond_orders": "Intrinsic charges and spin populations come from the DFT code's own form of intrinsic atomic orbitals, and bond orders are Wiberg–Mayer indices in similar orbitals.", "spin_orbit_coupling": "Its shift is that of self-consistent two-component PBE0, in a triple-zeta basis with spin–orbit core potentials on heavy atoms. A light degenerate radical has its first-order lowering instead, and a free F, Cl or Br atom has its hydride's shift plus that lowering (an atom's from the DFT code's built-in PBE atom)."}, "check_against_measurements": "This reaction counts as unchecked, as the check had too few cases like it. On 30 measured transition metals' bond enthalpies (nearly all to F, Cl or methyl, and none of them to Zr or Hf), ωB97M-V is off by a mean of 18 kJ/mol (4.8%), and passes the marks that were set beforehand.", "check_of_the_search": "Of 139 random reactions that were searched again, with 2.5 times the effort and other random starts, 0 of 263 species and 2 of 32 saddles came out over 4 kJ/mol lower. The largest fall in a barrier was 41 kJ/mol (13%). The reaction enthalpies moved by a mean of 0.1 kJ/mol (0.04%). That leaves out 1 whose repeat hadn't ended.", "products_less_reactants": {"enthalpy_at_298_K_kJ_per_mol": {"ωB97M-V": 664.7, "PBE0-D3(BJ)": 646.1, "r²SCAN-D4": 656.7, "ωB97M(2)": 657.7, "CCSD(T)": 668.4}, "agreement": "The 5 values agree on its sign. They span 22 kJ/mol, or 3% of ωB97M-V's.", "its_parts_kJ_per_mol": {"ωB97M-V electronic energy": 669.7, "spin–orbit shift": -1.8, "PBE0-D3(BJ) zero-point energy": -6.4, "heating to 298 K": 3.2}, "PBE0-D3(BJ)_entropy_at_298_K_J_per_mol_K": 152, "ωB97M-V_Gibbs_energy_at_1_bar_kJ_per_mol": {"298 K": 619, "500 K": 587, "700 K": 555}, "D3(BJ)_dispersion's_part_of_PBE0's_value_kJ_per_mol": 3.0}, "the_broken_bond_in_PBE0-D3(BJ)": {"ligand": "F", "distances_Å": {"Hf–F": 1.92}, "bond_order": 0.76, "relaxed_force_constant_N_per_m": 374, "ligand's_intrinsic_charge_e": -0.54, "ligand's_Bader_charge_e": -0.74, "electronic_energy_to_part_the_unrelaxed_fragments_kJ_per_mol": 671, "their_relaxation_afterwards_kJ_per_mol": {"the rest": -20, "the ligand": 0}}, "ceilings_on_the_rate": {"method": "A rough ceiling, as no path was searched: the equilibrium constant, times the rate at which the two products would rejoin if every collision of hard spheres 5 Å across did so, and at most kT/h. A barrier to rejoining, a change of spin or the need to line up makes the real rate lower, perhaps by powers of ten. It's the forward rate alone, in the high-pressure limit, so a small molecule at a reactor's pressure can be far slower, and a surface far faster. The rates aren't checked against measurements, and an error of 10 kJ/mol changes one 8-fold at 300 °C. The methods share their entropies, whose error can be tenfold too, and isn't in the spread.", "200 °C": {"log10_of_the_rate_per_s": {"ωB97M-V": -55.3, "PBE0-D3(BJ)": -53.3, "r²SCAN-D4": -54.5, "ωB97M(2)": -54.6, "CCSD(T)": -55.8}, "spread_across_methods_in_powers_of_ten": 2.5, "in_ωB97M-V": {"set_by": "the products' parting", "ΔH_kJ_per_mol": 665, "log10_of_the_prefactor_of_exp(−ΔH/RT)_per_s": 18.1}}, "300 °C": {"log10_of_the_rate_per_s": {"ωB97M-V": -42.5, "PBE0-D3(BJ)": -40.8, "r²SCAN-D4": -41.8, "ωB97M(2)": -41.9, "CCSD(T)": -42.9}, "spread_across_methods_in_powers_of_ten": 2.0, "in_ωB97M-V": {"set_by": "the products' parting", "ΔH_kJ_per_mol": 665, "log10_of_the_prefactor_of_exp(−ΔH/RT)_per_s": 18.1}}, "400 °C": {"log10_of_the_rate_per_s": {"ωB97M-V": -33.5, "PBE0-D3(BJ)": -32.1, "r²SCAN-D4": -32.9, "ωB97M(2)": -33.0, "CCSD(T)": -33.8}, "spread_across_methods_in_powers_of_ten": 1.7, "in_ωB97M-V": {"set_by": "the products' parting", "ΔH_kJ_per_mol": 665, "log10_of_the_prefactor_of_exp(−ΔH/RT)_per_s": 18.1}}}, "species": [{"species": "HfF(OMe)3", "name": "fluorotrimethoxohafnium", "formula": "C3H9FHfO3", "spin": "singlet", "starts_relaxed": {"by the learned potential": 32, "by DFT, until clearly higher": 1}, "in_PBE0-D3(BJ)": {"bonds_to_the_centre": [{"ligand": "F", "count": 1, "distances_Å": {"Hf–F": 1.92}, "bond_order": 0.76, "relaxed_force_constant_N_per_m": 374, "ligand's_intrinsic_charge_e": -0.54}, {"ligand": "OMe", "count": 3, "distances_Å": {"Hf–O": 1.906}, "bond_order": 0.99, "relaxed_force_constant_N_per_m": 424, "ligand's_intrinsic_charge_e": -0.38}], "angles_degrees": {"F–Hf–O": [109], "O–Hf–O": [110]}, "centre's_charge_e": {"intrinsic": 1.67, "Bader": 2.71}, "dipole_moment_D": 2.79, "highest_filled_level_eV": -7.86, "orbital_gap_eV": 7.48, "zero_point_energy_kJ_per_mol": 331.1, "entropy_at_298_K_J_per_mol_K": 489, "strongest_harmonic_infrared_bands_[cm⁻¹,km/mol]": [[499, 193], [617, 136], [1225, 1362], [3012, 320], [3080, 210]], "atoms_Å": "Hf 0.000 0.000 0.000; F 0.535 -1.157 -1.435; C 2.622 0.994 1.723; O 1.552 0.545 0.963; H 3.558 0.558 1.361; H 2.498 0.712 2.773; H 2.707 2.083 1.668; C -1.535 2.658 -1.186; O -0.881 1.520 -0.739; H -0.971 3.558 -0.922; H -2.531 2.734 -0.738; H -1.649 2.632 -2.274; C -2.054 -1.574 2.033; O -1.186 -0.956 1.145; H -1.605 -1.645 3.029; H -2.293 -2.587 1.693; H -2.989 -1.011 2.117"}}, {"species": "Hf(OMe)3", "name": "trimethoxohafnium", "formula": "C3H9HfO3", "spin": "doublet", "⟨S²⟩_in_ωB97M-V": 0.751, "starts_relaxed": {"by the learned potential": 32, "by DFT, until clearly higher": 1}, "in_PBE0-D3(BJ)": {"bonds_to_the_centre": [{"ligand": "OMe", "count": 3, "distances_Å": {"Hf–O": 1.909}, "bond_order": 1.01, "relaxed_force_constant_N_per_m": 411, "ligand's_intrinsic_charge_e": -0.38}], "angles_degrees": {"O–Hf–O": [120]}, "centre's_charge_e": {"intrinsic": 1.15, "Bader": 2.07}, "centre's_intrinsic_spin_population": 1.04, "dipole_moment_D": 0.01, "highest_filled_level_eV": -4.47, "orbital_gap_eV": 3.16, "zero_point_energy_kJ_per_mol": 324.6, "entropy_at_298_K_J_per_mol_K": 483, "strongest_harmonic_infrared_bands_[cm⁻¹,km/mol]": [[174, 31], [493, 152], [1222, 1393], [3010, 346], [3079, 203]], "atoms_Å": "Hf 0.000 0.000 0.000; C -3.050 -1.047 0.682; O -1.767 -0.606 0.394; H -3.733 -0.807 -0.138; H -3.430 -0.573 1.593; H -3.061 -2.131 0.830; C 1.439 -0.848 -2.841; O 0.834 -0.495 -1.644; H 0.697 -1.205 -3.563; H 2.171 -1.646 -2.682; H 1.959 0.009 -3.280; C 1.607 1.897 2.164; O 0.934 1.097 1.252; H 0.916 2.586 2.661; H 2.382 2.488 1.666; H 2.087 1.282 2.932"}}, {"species": "F", "name": "fluorine atom", "formula": "F", "smiles": "[F]", "spin": "doublet", "⟨S²⟩_in_ωB97M-V": 0.752}], "run_times": ["search over shapes, conformers and spins, with the learned potential OrbMol-v2, 2 runs (16 to 17 atoms): 78 s each on 4 vCPUs (AMD EPYC).", "PBE0-D3(BJ) relaxations and vibrations, in the DFT code, 2 runs (16 to 17 atoms): 173 to 288 s each on 8 vCPUs (AMD EPYC).", "single points in four functionals, with PBE0's charges and bond orders, in the DFT code, 2 runs (16 to 17 atoms): 87 to 140 s each on 8 vCPUs (AMD EPYC).", "PBE0-D3(BJ) relaxations and vibrations, in the DFT code (1 atoms): 4 s on 4 vCPUs (AMD EPYC).", "single points in four functionals, with PBE0's charges and bond orders, in the DFT code (1 atoms): 3 s on 4 vCPUs (AMD EPYC).", "PBE0 single points without and with spin–orbit coupling, in the DFT code, 2 runs (16 to 17 atoms): 7 to 48 s each on 8 vCPUs (AMD EPYC).", "CCSD(T) in a triple-zeta basis, and MP2 in a quadruple-zeta one, in the DFT code, 2 runs (16 to 17 atoms): 241 to 1,003 s each on 32 vCPUs (AMD EPYC).", "CCSD(T) in a triple-zeta basis, and MP2 in a quadruple-zeta one, in the DFT code, in which at least one calculation stopped for want of memory (16 atoms): 110 s on 16 vCPUs (AMD EPYC).", "PBE0 single points without and with spin–orbit coupling, in the DFT code (2 atoms): 3 s on 4 vCPUs (AMD EPYC).", "CCSD(T) in a triple-zeta basis, and MP2 in a quadruple-zeta one, in the DFT code (1 atoms): 4 s on 4 vCPUs (AMD EPYC).", "PBE0-D3(BJ) single points of the two unrelaxed fragments, in the DFT code (16 atoms): 27 s on 4 vCPUs (AMD EPYC)."]}